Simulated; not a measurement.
{"formula": "Rb12Au6O", "space_group": "R-3", "property": "orbital make-up of the electronic states", "method": {"name": "r²SCAN, with Löwdin's projections of the states", "program": "our DFT code", "known_error": "In our tests on 61 crystals, our DFT code and VASP agreed within 0.05 eV on a centre and 1 point on a share nine times in ten, but another choice of orbitals often changes a share by 10 to 60% of itself, and typically moves a centre by 0.1 eV, or by 0.3 for an early metal's d and 0.7 for a metal's p."}, "notes": ["Our DFT code projects the states on free atoms' orbitals, made orthogonal by Löwdin's method, and our own script averages over energy, so counts and shares are approximate.", "A shell's centre is the mean energy of the middle 80% of its filled states, over all its element's atoms, and its marks are the means around their 10% and 90% points. Its count includes its share of the bonds, so a formally empty shell has one too.", "What a shell has below the lowest energy that is counted, as in the 2s bands of N, O and F, is left out, so its count can be short.", "Energies are from the Fermi level, and states are counted down to −12 eV, or −17 for Rb 4p. A shell may have gaps between its marks, so its centre is a mean and needn't be a level. Weight in a distant band can pull a mark far out, and the centre too.", "Densities of states are of both spins, and are converged to about 5%, except beside narrow peaks and in dips. Those at the Fermi level are averaged over about 0.1 eV, so beside a steep edge they take in its tail.", "The empty d shell of Rb isn't projected on, though those of Ca, Sr and Ba are. So the other atoms' figures take in part of that weight, and can read up to about a fifth higher than they would beside one of those three.", "These states are calculated without spin–orbit coupling, which would split Au 5d and Rb 4p."], "caution": "Some of these results are doubtful; see the notes after them.", "values": {"filled_shells": {"Rb 4p": {"electrons_per_atom": 6.0, "centre_eV": -13.1, "lower_mark_eV": -13.3, "upper_mark_eV": -12.7}, "Au 5d": {"electrons_per_atom": 9.9, "centre_eV": -4.17, "lower_mark_eV": -4.2, "upper_mark_eV": -4.1}, "O 2p": {"electrons_per_atom": 5.3, "centre_eV": -1.83, "lower_mark_eV": -1.9, "upper_mark_eV": -1.8}}, "states_at_the_fermi_level_per_eV_per_atom": 0.69, "mean_states_per_eV_per_atom_in_ranges_from_the_fermi_level": {"−1.5 to 0 eV": 0.14, "−0.3 to 0 eV": 0.43, "0 to 0.3 eV": 0.82, "0 to 1.5 eV": 0.61}, "shares_at_the_fermi_level_percent": {"O 2p": 2, "the rest": 98}, "states_at_the_fermi_level_per_eV_per_atom_of_its_element": {"Au 5d": 0.008, "O 2p": 0.23}}, "structure": {"cell": {"a": 14.704, "c": 13.698}, "sites": [["Rb", "18f", 0.0344, 0.2162, 0.3967], ["Rb", "18f", 0.0555, 0.1793, 0.8897], ["Au", "18f", 0.0502, 0.4399, 0.3122], ["O", "3a", 0, 0, 0]], "relaxed_in": "r²SCAN", "starting_structure": "a calculated one from the Alexandria database"}, "ground_state": {"method": "r²SCAN", "program": "our DFT code", "energy_above_hull_meV_per_atom": 56, "magnetic_order": "none"}, "notes_on_the_results": {"notes": ["Within 1.5 eV of the Fermi level the density of states, per eV and atom and averaged over about 0.1 eV, is highest (0.84) at +0.20 eV. It stays above half of that from −0.18 to +0.72 eV. Unaveraged, it is under 0.002, as in a gap or a very light band, from about −1.78 to −0.58 eV.", "The rest of the states lies in shells that aren't named, such as most elements' outer s, or in no orbital, as between the atoms. At the Fermi level it is so large that the named shells are a poor description. Most metals' empty p shells aren't projected on, so their neighbours' counts and shares take in part of that weight."]}, "run_times": {"this_property": ["Our DFT code, r²SCAN single point with density of states (19 atoms, 4×4×4 k-mesh, 7×7×7 k-mesh for the density of states): 2.0 min on 16 vCPUs (Intel Xeon)."]}}